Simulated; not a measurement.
{"formula": "ZnS2O6F2", "space_group": "P-3", "property": "orbital make-up of the electronic states", "method": {"name": "r²SCAN+rVV10, with Löwdin's projections of the states", "program": "our DFT code", "known_error": "In our tests on 61 crystals, our DFT code and VASP agreed within 0.05 eV on a centre and 1 point on a share nine times in ten, but another choice of orbitals often changes a share by 10 to 60% of itself, and typically moves a centre by 0.1 eV, or by 0.3 for an early metal's d and 0.7 for a metal's p."}, "notes": ["Our DFT code projects the states on free atoms' orbitals, made orthogonal by Löwdin's method, and our own script averages over energy, so counts and shares are approximate.", "A shell's centre is the mean energy of the middle 80% of its filled states, over all its element's atoms, and its marks are the means around their 10% and 90% points. Its count includes its share of the bonds, so a formally empty shell has one too.", "What a shell has below the lowest energy that is counted, as in the 2s bands of N, O and F, is left out, so its count can be short.", "In our tests against measurement (in arXiv:1505.05245 and arXiv:2007.11150), r²SCAN put the d states of Zn and Cd 1.6 to 3.2 eV too high.", "Energies are from the valence-band top, and states are counted down to −12 eV, or −17 for Zn 3d. A shell may have gaps between its marks, so its centre is a mean and needn't be a level. Weight in a distant band can pull a mark far out, and the centre too.", "The shares of the highest filled and the lowest empty state are means over any states that are degenerate with them. Those within 0.3 eV can differ, since a flatter band nearby can outweigh that state.", "The remaining notes are on the crystal's structure and ground state.", "The gap in r²SCAN+rVV10 is typically 20 to 30% too narrow, by our tests."], "caution": "Some of these results are doubtful; see the notes after them.", "values": {"filled_shells": {"Zn 3d": {"electrons_per_atom": 10.0, "centre_eV": -3.51, "lower_mark_eV": -5.1, "upper_mark_eV": -1.6}, "S 3p": {"electrons_per_atom": 1.2, "centre_eV": -6.31, "lower_mark_eV": -8.3, "upper_mark_eV": -2.8}, "O 2p": {"electrons_per_atom": 4.9, "centre_eV": -2.98, "lower_mark_eV": -7.1, "upper_mark_eV": -0.6}, "F 2p": {"electrons_per_atom": 5.4, "centre_eV": -4.86, "lower_mark_eV": -8.7, "upper_mark_eV": -2.3}}, "shares_within_0.3_eV_of_the_valence_band_top_percent": {"O 2p": 89, "Zn 3d": 10, "the rest": 1}, "shares_within_0.3_eV_of_the_conduction_band_bottom_percent": {"F 2p": 7, "O 2p": 7, "S 3p": 3, "the rest": 84}, "shares_of_the_highest_filled_state_percent": {"O 2p": 88, "Zn 3d": 11, "the rest": 1}, "shares_of_the_lowest_empty_state_percent": {"F 2p": 7, "O 2p": 6, "S 3p": 2, "the rest": 85}}, "structure": {"cell": {"a": 4.936, "c": 6.68}, "sites": [["Zn", "1a", 0, 0, 0], ["S", "2d", "1/3", "2/3", 0.2323], ["O", "6g", 0.0656, 0.3668, 0.1819], ["F", "2d", "1/3", "2/3", 0.4653]], "relaxed_in": "r²SCAN+rVV10", "starting_structure": "a calculated one from the Alexandria database"}, "ground_state": {"method": "r²SCAN+rVV10", "program": "our DFT code", "energy_above_hull_meV_per_atom": 0, "magnetic_order": "none"}, "notes_on_the_results": {"notes": ["The rest of the states lies in shells that aren't named, such as most elements' outer s, or in no orbital, as between the atoms. At the conduction-band bottom it is so large that the named shells are a poor description. Most metals' empty p shells aren't projected on, so their neighbours' counts and shares take in part of that weight."]}, "run_times": {"this_property": ["Our DFT code, r²SCAN+rVV10 single point with density of states (11 atoms, 144 k-points, 1,521-point k-mesh for the density of states): 10 s on 16 vCPUs (AMD EPYC)."]}}